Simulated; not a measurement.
{"formula": "MgZr(PO4)2·4H2O", "space_group": "P-1", "property": "spin–orbit splittings at the band edges", "method": {"name": "r²SCAN with spin–orbit coupling", "program": "dft", "known_error": "In our tests on 11 semiconductors with no atom heavier than tellurium, r²SCAN's split-off energies were typically 5% under the measured ones (in Carrier and Wei, arXiv:cond-mat/0403409), while its gaps are usually too narrow, and its spin splittings have had only one test against measurement (Sakano et al., arXiv:1205.3005)."}, "notes": ["The bands, and so the gap, were made self-consistent with spin–orbit coupling, with no atom moved.", "The crystal has an inversion, which with time reversal keeps every level twofold, so no band's spins are split.", "Coordinates of k are in the reciprocal axes of the conventional cell.", "The remaining notes are on the crystal's structure and ground state.", "The gap in r²SCAN is typically 20 to 30% too narrow, by our tests."], "structure": {"cell": {"a": 5.259, "b": 9.394, "c": 9.626, "alpha": 97.14, "beta": 92.09, "gamma": 90.56}, "sites": [["Mg", "1a", 0, 0, 0], ["Mg", "1e", 0.5, 0.5, 0], ["Zr", "2i", 0.2436, 0.7529, 0.5096], ["H", "2i", 0.0549, 0.5904, 0.1256], ["H", "2i", 0.0874, 0.7702, 0.8332], ["H", "2i", 0.1778, 0.7405, 0.986], ["H", "2i", 0.2236, 0.1436, 0.8038], ["H", "2i", 0.3029, 0.6605, 0.2007], ["H", "2i", 0.3402, 0.2428, 0.0386], ["H", "2i", 0.4488, 0.3172, 0.1829], ["H", "2i", 0.4402, 0.0558, 0.8689], ["P", "2i", 0.2306, 0.0483, 0.3194], ["P", "2i", 0.2752, 0.4414, 0.6778], ["O", "2i", 0.0161, 0.1578, 0.3481], ["O", "2i", 0.0345, 0.3776, 0.599], ["O", "2i", 0.1604, 0.8138, 0.9223], ["O", "2i", 0.1626, 0.9092, 0.3803], ["O", "2i", 0.2263, 0.6286, 0.1078], ["O", "2i", 0.244, 0.449, 0.8358], ["O", "2i", 0.2636, 0.0145, 0.1622], ["O", "2i", 0.2769, 0.1054, 0.8886], ["O", "2i", 0.3284, 0.5934, 0.6393], ["O", "2i", 0.3557, 0.3347, 0.0981], ["O", "2i", 0.4779, 0.1149, 0.3897], ["O", "2i", 0.502, 0.3428, 0.6378]], "relaxed_in": "r²SCAN", "starting_structure": "a measured one from the Crystallography Open Database"}, "values": {"r²SCAN_gap_without_the_coupling_eV": 5.15, "r²SCAN_gap_with_the_coupling_eV": 5.14, "valence_top_at": "zone-boundary point k = (0, 0.5, −0.5)", "conduction_bottom_at": "Γ", "valence_spin_splitting_meV": 0, "valence_spin_splitting_coefficient_α_eV_Å": 0, "conduction_spin_splitting_meV": 0, "conduction_spin_splitting_coefficient_α_eV_Å": 0}, "ground_state": {"method": "r²SCAN", "program": "dft", "energy_above_hull_meV_per_atom": 0, "magnetic_order": "none"}, "notes_on_the_results": {"notes": ["Without the coupling, neither edge is a threefold level that lies clear of the other bands, so no split-off energy is given."]}, "run_times": {"this_property": ["r²SCAN+SOC single point with band energies (48 atoms, 24 k-points, with a search for the band edges over many further k-points): 29 s on 16 vCPUs (AMD EPYC)."]}}